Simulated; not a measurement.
{"formula": "Ca3AlN3", "space_group": "P2_1/c", "property": "point defect", "of": {"defect": "interstitial N"}, "method": {"name": "r²SCAN supercell at one k-point, searched from several starting structures in PBEsol, relaxed in VASP, given its energies by single points in our DFT code, corrected for its size, and set against HSE06's band edges", "program": "VASP 6.6.1 for the supercells' structures, with our DFT code for their energies, our DFT code for the band edges and the permittivity, and pydefect 0.10.1 for the correction", "known_error": "This sort of defect wasn't checked systematically, but donors' levels deeper than 0.1 eV were 0.4 eV from measured ones on average, and anion vacancies' 0.6 eV; formation energies were 0.5 eV off for Schottky and Frenkel pairs, nearly all in halides, and a like calculation of neutral oxygen vacancies was 0.8 eV off. All those tests but the oxygen vacancies' had VASP's energies for the supercells, and not our DFT code's. The cells weren't relaxed again in our DFT code, which would usually change the energies only slightly. A capture's relaxation and emission peak are more sensitive to that."}, "notes": ["Charges from +3 to −3 were calculated, in a supercell of 112 atoms whose images lie 12.2 Å apart. There, at one mean-value k-point, away from Γ, VASP relaxed 25 defect structures with PBEsol, and then, with r²SCAN, the best at each charge that the defect held. A relaxation stops, often at its first step in the second functional, once it is predicted to gain under 4 meV more in the first or 8 meV in the second, and that gain is counted. One that runs out of steps may have up to 50 meV left. The size correction (after Kumagai and Oba) uses a static permittivity of 15 to 22 by axis.", "The remaining notes are on the crystal's structure and ground state.", "The gap in r²SCAN is typically 20 to 30% too narrow, by our tests."], "caution": "Some of these results are doubtful; see the notes after them.", "values": {"host_band_gap_eV": 3.64, "stable_charges": [3, 1, 0, -1, -3], "further_charges_may_be_stable": true, "transition_levels": [{"charges": "+3/+1", "above_valence_band_eV": 0.45, "below_conduction_band_eV": 3.19}, {"charges": "+1/0", "above_valence_band_eV": null, "below_conduction_band_eV": null}, {"charges": "0/-1", "above_valence_band_eV": null, "below_conduction_band_eV": null}, {"charges": "-1/-3", "above_valence_band_eV": 2.89, "below_conduction_band_eV": 0.75}], "formation_energy_with_fermi_level_at_valence_band_top_eV": {"+3": 0.53, "+2": 1.29, "+1": 1.42, "0": null, "-1": 3.85, "-3": 9.63}, "formation_energy_with_fermi_level_in_mid_gap_eV": 2.03, "growth_for_these_energies": {"favours_the_defect": "most", "chemical_potentials_from_elements_at_0_K_eV": {"N": -1.03}, "in_equilibrium_with": ["N₂ gas at 1000 K and 1 bar"]}, "opposite_growth": {"chemical_potentials_from_elements_at_0_K_eV": {"N": -1.68}, "in_equilibrium_with": ["solid Ca₃Al₂N₄ from the Materials Project", "solid Ca₂N from the Materials Project"], "adds_to_formation_energy_eV": 0.65}, "unpaired_electrons": {"+3": 0, "+1": 2, "0": null, "-1": 0, "-3": 0}}, "structure": {"cell": {"a": 6.854, "b": 6.099, "c": 9.761, "beta": 93.83}, "sites": [["Ca", "4e", 0.076, 0.1419, 0.1495], ["Ca", "4e", 0.3529, 0.7175, 0.8047], ["Ca", "4e", 0.3729, 0.2069, 0.9238], ["Al", "4e", 0.1601, 0.5904, 0.0601], ["N", "4e", 0.1033, 0.0389, 0.3823], ["N", "4e", 0.2585, 0.6242, 0.5288], ["N", "4e", 0.3397, 0.0685, 0.6762]], "relaxed_in": "r²SCAN", "starting_structure": "a calculated one from the Materials Project"}, "ground_state": {"method": "r²SCAN", "program": "our DFT code", "energy_above_hull_meV_per_atom": 0, "magnetic_order": "none"}, "notes_on_the_results": {"notes": ["Aligned by the mean electrostatic potential, HSE06's valence-band top lies 0.52 eV below r²SCAN's, and its conduction-band bottom 0.01 eV above r²SCAN's, whose gap is 3.10 eV with the supercell's settings. Unless it is said below, a deep level stays put while those edges move, so its depth changes by that edge's shift.", "The formation energies and levels are from single points in our DFT code with r²SCAN, at the same k-point, on the structures that VASP relaxed: the perfect cell's and the defect's at charges of +3, +2, +1, 0, −1, −2 and −3, and also as the trapped hole distorts it. The elements' energies are our DFT code's too, as the chemical potentials are. The structures, the spins, the orbitals that decide which states count and the relaxation that follows a capture are VASP's. So are r²SCAN's own gap and band edges above, and the energy by which the perfect crystal traps a carrier, which therefore compares only roughly with the energies here.", "The level (+3/+1) takes more than one electron at once (negative U), and there the charge +2 lies 0.32 eV higher. The level (−1/−3) takes more than one electron at once (negative U), and there the charge −2 lies 1.08 eV higher.", "At a charge of −3, it has 2 Al at 1.87 Å and 4 Ca at 2.32 Å, and 2 N atoms have moved 0.7 Å away from it. At a charge of −1, it has 1 N at 1.50 Å. At a charge of 0, with one unpaired electron and 75% of the atoms' spin on two N, it has 1 N at 1.39 Å. At a charge of +1, with two unpaired electrons and 75% of the atoms' spin on two N, it has 1 N at 1.32 Å. At a charge of +3, it has 2 N at 1.35 to 1.38 Å, and one N atom has moved 1.0 Å towards it.", "From its element at 0 K, whatever else that would form, it costs 1.03 eV less.", "The search stops at a charge of +3, though the defect has more electrons to lose. So a level may be missing, and the formation energy too high where the Fermi level is low.", "With the Fermi level at the valence-band top, the formation energy is 7.83 eV at a charge of −2. By these runs that charge is never stable.", "N₂ is taken as no richer than at 1000 K and 1 bar, and all else is at 0 K. With the Fermi level near enough to the conduction-band bottom its energy is below zero, so it would form until it had pushed the Fermi level back.", "The level (+3/+1) lies inside r²SCAN's own valence band, and would leave the gap if it moved with that edge to HSE06's. By this method, the last hole at a charge of +3 is bound hardly more deeply, if at all, than one that traps itself in the perfect crystal, which gains 0.31 eV with its self-interaction avoided. So it may belong or pass to the host, and that charge may not be stable. Each charge's spin was chosen at a k-point that splits degenerate levels, and in PBEsol unless another came close there, so a higher one may be the true one. Only its likeliest places were calculated, so a lower one may have been missed. Only the nearest neighbours are listed, so longer bonds may be left out. HSE06 often makes so wide a gap too narrow, by a few tenths of an eV or, in the widest, by over 2 eV, so levels may lie further from one edge or both than is given, and one just inside the true gap may be missed. The edges' error also passes into the formation energies of charged states, and of those with a shallow or localised carrier.", "At some charges this defect may be lower with a carrier that traps itself beside it, since such a trap wasn't sought at every charge. So the values that this is likeliest to change aren't given, and the others are for the structures that were found."]}, "run_times": {"this_property": ["Our DFT code, r²SCAN single point (28 atoms, 24 k-points): 16 s on 4 vCPUs (AMD EPYC).", "Our DFT code, HSE06 single point with band energies (28 atoms, 18 k-points, bands at 6 k-points): 2.1 min on 16 vCPUs (AMD EPYC).", "Our DFT code, r²SCAN single point with band energies (28 atoms, 48 k-points, bands at 4 k-points): 11 s on 16 vCPUs (AMD EPYC).", "Our DFT code, r²SCAN DFPT Γ-point phonons, permittivity and Born charges with their ground state (28 atoms, 24 k-points, further k-points of its own for the field's response): 81 s on 16 vCPUs (AMD EPYC).", "pydefect, finite-size charge corrections, 38 runs: 1 to 5 s each on 4 vCPUs, summing to 1.9 min.", "Our DFT code, r²SCAN single point, 9 runs (1 k-point): from 34 s (112 atoms) to 4.0 min (113 atoms, spin-polarised, charged cell) on 4 vCPUs (Intel Xeon), summing to 18 min.", "Our DFT code, r²SCAN single point with band energies (28 atoms, 48 k-points, bands at 14 k-points): 60 s on 4 vCPUs (Intel Xeon).", "Its runs, timed or not, include those on the perfect crystal, and any on an element, but not those behind its hull of competing phases."]}}